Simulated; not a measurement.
{"formula": "FeGa2Cl8", "space_group": "C2/c", "property": "refractive index and optical absorption", "method": {"name": "r²SCAN+U+rVV10 by independent particles, moved to HSE06's gap, without excitons, local fields, phonons or spin–orbit coupling", "program": "dft", "known_error": "We have no test on magnets, and in our tests on 54 other crystals with direct gaps over 1.2 eV, it missed the refractive index measured below the gap by 3% on average."}, "notes": ["In a magnet one shift for all transitions is crude, and those within an ion's own shell, which colour many such crystals, are missing. Local fields would lower the index and the absorption most for light polarised perpendicular to its chains.", "The onsets share the error of HSE06's gap. In our tests on 44 magnetic insulators of 3d metals, HSE06 missed the measured gap, mostly an edge of absorption, by 0.7 eV on average, and was usually too wide.", "The remaining notes are on the crystal's structure and ground state.", "In our tests on five chlorides and bromides, the gap in r²SCAN with a U was up to 1.5 eV too narrow.", "r²SCAN+U+rVV10 can choose the wrong magnetic order, or give one to a crystal that really has none."], "caution": "Some of these results are doubtful; see the notes after them.", "structure": {"cell": {"a": 16.989, "b": 7.458, "c": 11.681, "beta": 131.79}, "sites": [["Fe", "4e", 0, -0.0118, 0.25], ["Ga", "8f", 0.0908, 0.2559, 0.5369], ["Cl", "8f", 0.0715, 0.226, 0.1903], ["Cl", "8f", 0.0899, 0.2529, 0.7252], ["Cl", "8f", 0.1593, 0.0082, 0.5298], ["Cl", "8f", 0.1657, 0.4949, 0.5522]], "relaxed_in": "r²SCAN+U+rVV10 (U = 2.5 eV on Fe)", "starting_structure": "a guess, made by putting other elements into another crystal's structure, and relaxing or resizing it with learned potentials"}, "values": {"refractive_index_at_long_wavelengths": 1.78, "electronic_permittivity": 3.18, "refractive_index_at_589_nm": 1.81, "refractive_index_at_589_nm_by_polarisation": {"perpendicular to the bc plane": 1.79, "along b": 1.82, "along c": 1.83}, "birefringence_at_long_wavelengths": 0.038, "birefringence_at_589_nm": 0.043, "abbe_number": 36, "onset_of_direct_absorption_at_1_per_μm_eV": 4.74, "onset_above_band_gap_eV": 0.83, "onset_of_direct_absorption_at_10_per_μm_eV": 5.41, "direct_absorption_at_589_nm_per_μm": 0, "efficiency_of_an_ideal_solar_cell_0.5_μm_thick_by_direct_absorption_percent": 0.0}, "ground_state": {"method": "r²SCAN+U+rVV10", "program": "dft", "energy_above_hull_meV_per_atom": 0, "magnetic_order": "antiferromagnetic", "kind_of_order_is_decided_in_this_method": false}, "notes_on_the_results": {"notes": ["Every transition is moved up by 0.65 eV, which makes the least direct gap 3.90 eV, as in HSE06. That is also its band gap.", "The transition across r²SCAN+U+rVV10's least direct gap, at Γ, is forbidden or nearly so: its Kane energy 2|p|²/m is under 0.01 eV. The first transition at that point whose mean Kane energy is 1 eV or more lies 1.52 eV higher.", "Direct absorption that is under 1 per μm, but can still matter in a thick piece, begins at the least direct gap of 3.90 eV.", "Some polarisation reaches 1 per μm at 4.13 eV, but from 4.16 to 4.52 eV none does, and only at 4.75 eV do they all. The first polarisation lies along c and the last at 27° from a, 77° apart. In between, the strongest absorption falls back to 0.00 per μm, at 4.30 eV.", "Up to 11 eV, the mean ε₂, smoothed by 0.1 eV, has a peak of 4.9 at 10.6 eV.", "A weaker band lies below the main absorption, and the onset at 1 per μm may be either's.", "The remaining notes are on the crystal's structure and ground state.", "The magnetic order is undecided, since the lowest states are too close to rank with confidence.", "The gap depends on the order: in r²SCAN+U+rVV10 and on the same k-points, another state, with a net moment of 4.0 μB per formula unit, has a gap that is 0.10 eV narrower."]}, "run_times": {"this_property": ["HSE06 single point with band energies (22 atoms, 16 k-points, bands at 3 k-points, spin-polarised): 2.2 min on 16 vCPUs (Intel Xeon).", "r²SCAN+U+rVV10 single point with independent-particle optics (22 atoms, 75 k-points, 209 bands, k·p interpolation between the k-points, spin-polarised): 3.2 min on 16 vCPUs (Intel Xeon).", "r²SCAN+U+rVV10 single point with independent-particle optics (22 atoms, 75 k-points, 1 k-point for the optics, 54 empty bands, spin-polarised): 3.4 min on 16 vCPUs (Intel Xeon).", "Together these used 2.3 vCPU-hours."]}}